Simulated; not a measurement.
{"formula": "Sc2CSb", "space_group": "R-3m", "property": "Bader charges", "method": {"name": "r²SCAN, with Bader's analysis of the density", "program": "our DFT code", "known_error": "In our tests on over 100 crystals, our DFT code's and VASP's mean charges of an element differed by 0.01 e in the median, and by about 0.3 e at most, in perchlorates, where our DFT code's match a calculation with all the electrons."}, "notes": ["A Bader charge is not an oxidation state: in a salt it's usually smaller, and in an alloy it also counts how the atoms share the space.", "Our own script averages the atoms' charges, and gives any maximum of the density on a bond between two like atoms of a non-metal or metalloid to those atoms.", "Electrons between the atoms, as in an electride, count as an atom's unless the density has a maximum there.", "The values leave out spin–orbit coupling."], "values": {"mean_charges_e": {"Sc": 1.65, "C": -2.26, "Sb": -1.04}, "mean_basin_volumes_Å3": {"Sc": 10.7, "C": 18.6, "Sb": 32.3}}, "structure": {"cell": {"a": 3.422, "c": 21.378}, "sites": [["Sc", "6c", 0, 0, 0.2775], ["C", "3a", 0, 0, 0], ["Sb", "3b", 0, 0, 0.5]], "relaxed_in": "r²SCAN", "starting_structure": "a calculated one from the Alexandria database"}, "ground_state": {"method": "r²SCAN", "program": "our DFT code", "energy_above_hull_meV_per_atom": 18, "magnetic_order": "none"}, "notes_on_the_results": {"notes": ["The remaining notes are on the crystal's structure and ground state.", "Another structure of this formula, one from OQMD in space group P6_3/mmc, lies 13 meV per atom below the crystal."]}, "run_times": {"this_property": ["Our DFT code, r²SCAN single point with Bader charges (4 atoms, 3,200 k-points): 18 s on 4 vCPUs (AMD EPYC)."]}}